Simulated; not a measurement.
{"material": "ZrO2 with Sc on 6.25% of the cation sites and F on 3.12% of the anion sites, stress-free", "series": ["Fluorite oxides with 2 Sc on cation sites and 2 F on anion sites, in a cell of 32 formula units, stress-free: the host changes", "ZrO2 with 2 X on cation sites and 2 F on anion sites, in a cell of 32 formula units, stress-free: the element X changes", "ZrO2 with n Sc on cation sites and n F on anion sites, in a cell of 32 formula units, stress-free: the number n changes", "ZrO2 with 2 Sc on cation sites and 2 X on anion sites, in a cell of 32 formula units, stress-free: the element X changes"], "method": "Plane-wave PAW DFT in our DFT code, with static nuclei, in a neutral periodic cell of 32 formula units, Zr30Sc2O62F2. Structures were searched with the learned potential PET-MAD, which also proposed the steps, and relaxed on r²SCAN+rVV10's forces at the k-point (¼, ¼, ¼). Values in r²SCAN, PBEsol and LDA are each relaxed again in that functional, on its own lattice, and HSE06's are single points on the r²SCAN+rVV10 structures. Energies, gaps and charges are taken on four k-points that include Γ, after a search for lower electronic states, which also tries spin in the main method, and in the others if the gap is narrow. A gap is between the last filled and the first empty level there, a defect's included. The smooth cutoff is centred at 570 eV, or 510 eV in HSE06. The cell's edges are free and its angles held. The polar phase's long axis is a, its polar and spacer layers alternate along b, and its polar axis is c. Space groups are those of the pure oxides. The starting state was tested for a plateau by relaxing its atoms further, towards 0.001 eV/Å, and then its cell if they moved, and any fall of over 0.5 meV per formula unit was kept. The reversed states and any minimum on a route weren't tested so. The cations are in one fixed quasi-random arrangement. Coordinations are Hoppe's effective ones, with their weighted bond lengths. The dopants' and vacancies' sites aren't searched again in the reversed state, so it can differ in energy. Uniform reversal is a climbing elastic band on which the rows of anions along c are held in step, as is the ions' net shift along a and b. The atoms are otherwise free. A barrier is its top over the starting state. That top wasn't tested for a second unstable direction, so a lower way may lie beside it. The polarisation is half the charge that a reversal moves along c, by Berry phases. Those phases, and the images' and the reversed state's energies, are at (¼, ¼, ¼). The steepest slope is the field along c at which the band's own path would run downhill throughout. Nothing is relaxed in a field, so it only estimates the intrinsic coercive field. Real films switch by nuclei and moving walls, at lower fields. The free path holds no atoms, and its barrier depends on the cell's size. It was searched with PET-MAD, on which its way between the saddles rests. The other methods have only the saddle that is highest in the main one.", "known_errors": ["The checks against measurements give mean differences, for r²SCAN+rVV10 unless another method is named. Our marks were set beforehand. A value's is in brackets, and changes between compositions or stresses have to be within 50% of their size, with 80% going the right way.", "The polarisation by the tetragonal route, against spontaneous ones inferred from Y-doped HfO2 films: 12% off on 3 values (mark 20%). This met our marks.", "That polarisation, against √3 times the remanent one of (111) HfO2 films with Ce, Y or Zr: 2.1 times as large on 5 values (mark 20%); the changes are 46% off; 2 of 2 go the right way. This missed our marks. A remanent value counts only the part of a film that is polar and switches.", "The steepest slope of a uniform reversal's energy against its polarisation, on the route where it's least, against the coercive fields along c of (111) HfO2 films with Ce, Y or Zr: 7.7 times as large on 5 values (mark 50%). This missed our marks. Films switch by nuclei and moving walls.", "Barriers have no measured values. Other dopants weren't checked, nor the effects of vacancies or strain.", "VASP's r²SCAN+rVV10 differs by 4% on 22 barriers (of 74 meV per formula unit on average).", "In undoped crystals, on 24 barriers (of 106 meV per formula unit on average), the differences from the RPA are 5% for r²SCAN+rVV10, 7% for r²SCAN, 5% for PBEsol, 9% for LDA and 12% for HSE06.", "The free path is searched twice, the second time harder, and the lower sound one is kept. ", "Our DFT code warns that the Berry phases' mesh is coarse, but 2×2×4 k-points changed 15 polarisations by 0.3% at most.", "Another quasi-random arrangement of the dopants changed 48 uniform barriers by 11% on average, and 37 meV per formula unit at most."], "doubts": ["Some of these results are doubtful; see the notes after them."], "starting_state": {"r²SCAN+rVV10": {"a_b_c_A": [5.267, 5.058, 5.087], "volume_per_cation_site_A3": 33.87, "by_element": {"Sc": {"coordination": 6.9, "bond_A": 2.15, "bader_charge_e": 2.14}, "Zr": {"coordination": 6.7, "bond_A": 2.145, "bader_charge_e": 2.69}, "O": {"coordination": 3.4, "bond_A": 2.142, "bader_charge_e": -1.34}, "F": {"coordination": 2.9, "bond_A": 2.218, "bader_charge_e": -0.82}}, "mean_anion_shifts_from_fluorite_A": {"tetragonal_along_a": 0.357, "polar_along_c": 0.286, "antipolar_along_c": 0.284}}, "gap_eV": {"r²SCAN+rVV10": 4.4, "HSE06": 5.53}}, "uniform_reversal": {"by the tetragonal structure": {"motion": "The threefold oxygens go back through their fluorite sites, and the same layers end polar.", "barrier_meV_per_formula_unit": {"r²SCAN+rVV10": 46.5, "r²SCAN": 46.2, "PBEsol": 45.2, "LDA": 41.3, "HSE06": 46.2}, "polarisation_uC_per_cm2": {"r²SCAN+rVV10": 50.9, "r²SCAN": 49.0, "PBEsol": 51.6, "LDA": 53.4}, "steepest_slope_as_a_field_there_and_back_MV_per_cm": {"r²SCAN+rVV10": [11.8, 10.3], "r²SCAN": [11.6, 10.0], "PBEsol": [11.4, 10.0], "LDA": [11.6, 10.1]}, "reversed_state's_energy_meV_per_formula_unit": {"r²SCAN+rVV10": 7.2, "r²SCAN": 7.1, "PBEsol": 6.5, "LDA": 6.6}, "r²SCAN+rVV10": {"tetragonal_minimum": "yes", "anions'_mean_travel_against_the_cations_A": 0.567, "effective_charge_of_an_anion_over_that_travel_e": -1.9, "images": {"charge_switched_uC_per_cm2": [0.0, 7.2, 14.1, 21.3, 30.1, 39.0, 51.1, 62.8, 72.0, 80.7, 88.0, 94.7, 101.7], "energy_meV_per_formula_unit": [0.0, 7.0, 22.9, 39.0, 46.5, 42.6, 37.4, 41.8, 45.5, 40.5, 27.5, 13.7, 7.2], "largest_force_left_eV_per_A": 0.04}}, "top": {"r²SCAN+rVV10": {"a_b_c_A": [5.233, 5.087, 5.094], "volume_per_cation_site_A3": 33.9, "by_element": {"Sc": {"coordination": 6.3, "bond_A": 2.133, "bader_charge_e": 2.14}, "Zr": {"coordination": 6.4, "bond_A": 2.138, "bader_charge_e": 2.69}, "O": {"coordination": 3.2, "bond_A": 2.136, "bader_charge_e": -1.35}, "F": {"coordination": 2.8, "bond_A": 2.213, "bader_charge_e": -0.82}}, "mean_anion_shifts_from_fluorite_A": {"tetragonal_along_a": 0.298, "polar_along_c": 0.109, "antipolar_along_c": 0.083}}, "gap_eV": {"r²SCAN+rVV10": 4.66, "HSE06": 5.8}}}, "with the layers changing roles": {"motion": "The spacer layers turn polar as the polar ones turn into spacers. Halfway is the Pbcn structure, or the tetragonal one where the antipolar shift vanishes.", "barrier_meV_per_formula_unit": {"r²SCAN+rVV10": 114.0, "HSE06": 74.3}, "HSE06_along_the_band": {"about": "The r²SCAN+rVV10 top is image 7, where the start is 0. HSE06 was run on each inner image whose r²SCAN+rVV10 energy over the start is positive and exceeds 80% of HSE06's at that top, and its highest counts as its top. Its own path wasn't relaxed.", "energy_by_image_meV_per_formula_unit": {"2": 32.3, "3": 54.2, "4": 61.9, "5": 61.5, "6": 54.3, "7": 54.3, "8": 54.4, "9": 74.3, "10": 60.0, "11": 38.7}}, "another_way": "In r²SCAN+rVV10 this band keeps an antipolar shift halfway, as the Pbcn structure does. A second band to the same state, begun by the tetragonal structure, has a barrier of 62.1 meV per formula unit. So this route's other values aren't for the lowest way to that state.", "polarisation_uC_per_cm2": {"r²SCAN+rVV10": 51.4, "r²SCAN": 49.4, "PBEsol": 52.1, "LDA": 54.2}, "steepest_slope_as_a_field_there_and_back_MV_per_cm": {"r²SCAN+rVV10": [17.5, 10.5]}, "reversed_state's_energy_meV_per_formula_unit": {"r²SCAN+rVV10": 33.8, "r²SCAN": 33.2, "PBEsol": 34.3, "LDA": 35.6}, "no_field": "In r²SCAN, PBEsol and LDA the band takes another way, or is too irregular for one.", "antipolar_shift_near_halfway_A": {"r²SCAN+rVV10": 0.34, "r²SCAN": 0.01, "PBEsol": 0.01, "LDA": 0.0}, "r²SCAN+rVV10": {"anions'_mean_travel_against_the_cations_A": 0.564, "effective_charge_of_an_anion_over_that_travel_e": -1.93, "images": {"charge_switched_uC_per_cm2": [0.0, 10.6, 22.5, 31.9, 38.5, 44.2, 50.0, 50.0, 49.6, 60.2, 75.8, 91.6, 102.9], "energy_meV_per_formula_unit": [0.0, 12.8, 49.1, 82.9, 101.7, 110.7, 114.1, 114.1, 114.1, 105.7, 75.6, 45.3, 33.8], "largest_force_left_eV_per_A": 0.06}}, "top": {"r²SCAN+rVV10": {"a_b_c_A": [5.614, 5.021, 5.185], "volume_per_cation_site_A3": 36.55, "by_element": {"Sc": {"coordination": 5.9, "bond_A": 2.096, "bader_charge_e": 2.15}, "Zr": {"coordination": 5.7, "bond_A": 2.093, "bader_charge_e": 2.7}, "O": {"coordination": 2.9, "bond_A": 2.091, "bader_charge_e": -1.35}, "F": {"coordination": 2.8, "bond_A": 2.222, "bader_charge_e": -0.82}}, "mean_anion_shifts_from_fluorite_A": {"tetragonal_along_a": 0.523, "polar_along_c": 0.014, "antipolar_along_c": 0.335}}, "gap_eV": {"r²SCAN+rVV10": 5.03, "HSE06": 6.19}}}, "across the cation planes": {"motion": "The threefold oxygens go on through a plane of cations, by the Pbcm structure. That moves charge the opposite way to the other two routes.", "barrier_meV_per_formula_unit": {"r²SCAN+rVV10": 123.4, "r²SCAN": 134.9, "PBEsol": 127.8, "LDA": 125.7, "HSE06": 154.3}, "polarisation_uC_per_cm2": {"r²SCAN+rVV10": 64.7, "r²SCAN": 66.0, "PBEsol": 64.6, "LDA": 64.6}, "steepest_slope_as_a_field_there_and_back_MV_per_cm": {"r²SCAN+rVV10": [13.3, 13.3], "r²SCAN": [14.1, 14.1], "PBEsol": [13.9, 13.9], "LDA": [14.0, 14.0]}, "reversed_state's_energy_meV_per_formula_unit": {"r²SCAN+rVV10": 0.0, "r²SCAN": 0.0, "PBEsol": 0.0, "LDA": 0.0}, "r²SCAN+rVV10": {"anions'_mean_travel_against_the_cations_A": 0.7, "effective_charge_of_an_anion_over_that_travel_e": -1.95, "images": {"charge_switched_uC_per_cm2": [0.0, 8.5, 18.9, 32.4, 48.1, 64.7, 81.4, 97.0, 110.5, 121.0, 129.5], "energy_meV_per_formula_unit": [0.0, 8.0, 32.1, 69.8, 107.2, 123.3, 107.2, 69.8, 32.2, 8.0, 0.0], "largest_force_left_eV_per_A": 0.03}}, "top": {"r²SCAN+rVV10": {"a_b_c_A": [5.293, 5.002, 5.002], "volume_per_cation_site_A3": 33.11, "by_element": {"Sc": {"coordination": 6.0, "bond_A": 2.103, "bader_charge_e": 2.13}, "Zr": {"coordination": 6.1, "bond_A": 2.124, "bader_charge_e": 2.68}, "O": {"coordination": 3.1, "bond_A": 2.109, "bader_charge_e": -1.34}, "F": {"coordination": 2.1, "bond_A": 2.148, "bader_charge_e": -0.82}}, "mean_anion_shifts_from_fluorite_A": {"tetragonal_along_a": 0.368, "polar_along_c": 0.625, "antipolar_along_c": 0.625}}, "gap_eV": {"r²SCAN+rVV10": 4.51, "HSE06": 5.54}}}}, "easiest_uniform_route": {"r²SCAN+rVV10": "by the tetragonal structure", "HSE06": "by the tetragonal structure", "note": "r²SCAN+rVV10 counts the second band with the layers changing roles. The other methods have only the first bands."}, "lowest_free_path_found": {"search": "PET-MAD relaxed 14 paths, towards 3 reversed states. The one that was kept, by its r²SCAN+rVV10 top, began as the route across the cation planes, taken by single rows of oxygen. It has 4 high summits in PET-MAD, of which r²SCAN+rVV10 refined 2. No path began from the second, lower band with the layers changing roles, which might have led to a lower one.", "barrier_meV_per_formula_unit": {"r²SCAN+rVV10": 44.5, "r²SCAN": 49.7, "PBEsol": 45.3, "LDA": 44.5}, "PET-MAD": {"deepest_well_on_the_way_under_both_polar_states_meV_per_formula_unit": 12}, "r²SCAN+rVV10": {"barrier_eV_per_cell": 1.42, "barrier_over_the_lowest_uniform_one": 0.96, "rows_of_oxygen_at_the_top": {"under a fifth of the way": 0, "on their way": 4, "over four fifths of the way": 4}}, "top": {"r²SCAN+rVV10": {"a_b_c_A": [5.257, 5.022, 5.08], "volume_per_cation_site_A3": 33.53, "by_element": {"Sc": {"coordination": 6.8, "bond_A": 2.147, "bader_charge_e": 2.14}, "Zr": {"coordination": 6.6, "bond_A": 2.143, "bader_charge_e": 2.69}, "O": {"coordination": 3.4, "bond_A": 2.138, "bader_charge_e": -1.34}, "F": {"coordination": 2.5, "bond_A": 2.191, "bader_charge_e": -0.82}}, "mean_anion_shifts_from_fluorite_A": {"tetragonal_along_a": 0.33, "polar_along_c": 0.786, "antipolar_along_c": 0.786}}, "gap_eV": {"r²SCAN+rVV10": 4.34, "HSE06": 5.46}}}, "changes": {"from": "ZrO2, stress-free", "the barrier to uniform reversal by the tetragonal structure, in meV per formula unit": {"r²SCAN+rVV10": 4.3, "r²SCAN": 5.4, "PBEsol": 3.7, "LDA": 2.3, "HSE06": 5.1, "methods_agree_on_the_sign": "yes"}, "the barrier to uniform reversal with the layers changing roles, in meV per formula unit": {"r²SCAN+rVV10": 4.9, "HSE06": 14.8, "methods_agree_on_the_sign": "yes among these, but there is no value in r²SCAN, PBEsol and LDA", "note": "The other case's record lists a doubt on this."}, "the barrier to uniform reversal across the cation planes, in meV per formula unit": {"r²SCAN+rVV10": -5.7, "r²SCAN": -7.5, "PBEsol": -7.0, "LDA": -5.0, "HSE06": -9.5, "methods_agree_on_the_sign": "yes"}, "the barrier on the lowest free path found, in meV per formula unit": {"r²SCAN+rVV10": 2.3, "PBEsol": 3.7, "methods_agree_on_the_sign": "yes", "note": "The two paths lead to different reversed states, by different routes, which the methods can rank differently. The two paths differ in kind, as only one has its rows in step at its top."}, "the polarisation that reverses by the tetragonal structure, in μC/cm²": {"r²SCAN+rVV10": -2.8, "r²SCAN": -2.7, "PBEsol": -2.9, "LDA": -3.0, "methods_agree_on_the_sign": "yes"}, "the polarisation that reverses across the cation planes, in μC/cm²": {"r²SCAN+rVV10": -1.8, "r²SCAN": -1.8, "PBEsol": -1.6, "LDA": -1.5, "methods_agree_on_the_sign": "yes"}}, "r²SCAN+rVV10_structure_at_the_top_by_the_tetragonal_structure": {"cell_A": [[10.465, 0.0, 0.0], [0.0, 10.175, 0.0], [0.0, 0.0, 10.188]], "fractional_positions": {"Sc": "0.0145 0.0132 0.0209; 0.2323 0.5137 0.2666", "Zr": "0.0066 0.0052 0.5098; 0.9950 0.2505 0.2604; 0.9950 0.2482 0.7636; 0.0051 0.5042 0.0137; 0.0061 0.5009 0.5075; 0.9953 0.7502 0.2567; 0.0000 0.7426 0.7549; 0.2449 0.0024 0.2600; 0.2429 0.0013 0.7590; 0.2526 0.2399 0.0022; 0.2542 0.2496 0.5087; 0.2428 0.5028 0.7619; 0.2544 0.7487 0.0122; 0.2562 0.7479 0.5089; 0.5085 0.0014 0.0142; 0.5041 0.9999 0.5130; 0.4987 0.2434 0.2685; 0.4934 0.2481 0.7611; 0.5057 0.5054 0.0092; 0.5027 0.5017 0.5106; 0.4911 0.7421 0.2608; 0.4940 0.7465 0.7594; 0.7484 0.0003 0.2628; 0.7437 0.0080 0.7596; 0.7567 0.2443 0.0107; 0.7564 0.2476 0.5123; 0.7429 0.5003 0.2646; 0.7459 0.5034 0.7639; 0.7502 0.7455 0.0187; 0.7573 0.7480 0.5136", "O": "0.1488 0.1354 0.1411; 0.1033 0.1341 0.3896; 0.1461 0.1328 0.6396; 0.1085 0.1352 0.8906; 0.0877 0.3889 0.1532; 0.1558 0.3872 0.4044; 0.0888 0.3881 0.6544; 0.1587 0.3855 0.9035; 0.1409 0.6377 0.1382; 0.1022 0.6352 0.3903; 0.1467 0.6347 0.6411; 0.1023 0.6297 0.8883; 0.0947 0.8891 0.1547; 0.1613 0.8891 0.4043; 0.0912 0.8862 0.6511; 0.1617 0.8827 0.8989; 0.3988 0.1257 0.1359; 0.3536 0.1177 0.3881; 0.3972 0.1194 0.6378; 0.3548 0.1138 0.8866; 0.4088 0.3602 0.4061; 0.3390 0.3633 0.6565; 0.4079 0.3595 0.9120; 0.3932 0.6158 0.1382; 0.3527 0.6183 0.3901; 0.3959 0.6177 0.6394; 0.3526 0.6173 0.8890; 0.3446 0.8670 0.1523; 0.4103 0.8625 0.4035; 0.3431 0.8646 0.6526; 0.4167 0.8608 0.9066; 0.6493 0.1286 0.1402; 0.6046 0.1277 0.3900; 0.6450 0.1350 0.6393; 0.6036 0.1334 0.8896; 0.5795 0.3864 0.1569; 0.6556 0.3818 0.4036; 0.5886 0.3894 0.6571; 0.6598 0.3890 0.9073; 0.6434 0.6279 0.1396; 0.6024 0.6298 0.3895; 0.6479 0.6330 0.6403; 0.6031 0.6347 0.8900; 0.5938 0.8808 0.1548; 0.6618 0.8863 0.4079; 0.5916 0.8886 0.6577; 0.6716 0.8922 0.9095; 0.8981 0.1206 0.1414; 0.8537 0.1185 0.3916; 0.8965 0.1184 0.6400; 0.8559 0.1192 0.8882; 0.8358 0.3637 0.1545; 0.9046 0.3659 0.4025; 0.8391 0.3634 0.6553; 0.9074 0.3688 0.9028; 0.8926 0.6186 0.1383; 0.8515 0.6189 0.3886; 0.8991 0.6169 0.6372; 0.8523 0.6301 0.8860; 0.8432 0.8629 0.1533; 0.9105 0.8651 0.4045; 0.8420 0.8610 0.6632", "F": "0.3298 0.3632 0.1599; 0.9198 0.8666 0.9089"}}, "notes_on_the_results": {"doubts": ["In r²SCAN the band with the layers changing roles settled on another way than in r²SCAN+rVV10, so its top (59.6 meV per formula unit) isn't counted as this route's barrier.", "In PBEsol the band with the layers changing roles settled on another way than in r²SCAN+rVV10, so its top (60.6 meV per formula unit) isn't counted as this route's barrier.", "In LDA the band with the layers changing roles settled on another way than in r²SCAN+rVV10, so its top (60.5 meV per formula unit) isn't counted as this route's barrier.", "In r²SCAN+rVV10 the band with the layers changing roles turns sharply at its highest image, which thus wasn't climbing when the band ended. So that barrier is only that image's height, and may be no saddle's."]}, "run_times": ["tighter r²SCAN+rVV10 relaxations of the phases in our DFT code, 13 runs (96 atoms): 41 to 235 s each on 8 vCPUs (AMD EPYC, Intel Xeon).", "one route's r²SCAN+rVV10 relaxations and elastic bands in our DFT code, with starts and steps from PET-MAD, 4 runs (96 atoms): 383 to 1,458 s each on 8 vCPUs (AMD EPYC, Intel Xeon).", "a search for paths with PET-MAD, and its r²SCAN+rVV10 saddles in our DFT code, 2 runs (96 atoms): 839 to 1,842 s each on 16 vCPUs (AMD EPYC).", "r²SCAN+rVV10 single points in our DFT code, with a search for lower electronic states and Bader charges (96 atoms): 1,988 s on 8 vCPUs (Intel Xeon).", "the phases, bands and saddle relaxed again in r²SCAN, in our DFT code, with steps from PET-MAD (96 atoms): 4,836 s on 8 vCPUs (Intel Xeon).", "tighter r²SCAN relaxations of the phases in our DFT code (96 atoms): 280 s on 8 vCPUs (Intel Xeon).", "r²SCAN single points in our DFT code, with a search for lower electronic states (96 atoms): 1,219 s on 8 vCPUs (Intel Xeon).", "the phases, bands and saddle relaxed again in PBEsol, in our DFT code, with steps from PET-MAD (96 atoms): 1,205 s on 8 vCPUs (AMD EPYC).", "tighter PBEsol relaxations of the phases in our DFT code (96 atoms): 265 s on 8 vCPUs (Intel Xeon).", "PBEsol single points in our DFT code, with a search for lower electronic states (96 atoms): 183 s on 8 vCPUs (Intel Xeon).", "the phases, bands and saddle relaxed again in LDA, in our DFT code, with steps from PET-MAD (96 atoms): 2,742 s on 8 vCPUs (Intel Xeon).", "tighter LDA relaxations of the phases in our DFT code (96 atoms): 397 s on 8 vCPUs (Intel Xeon).", "LDA single points in our DFT code, with a search for lower electronic states (96 atoms): 143 s on 8 vCPUs (Intel Xeon).", "HSE06 single points in our DFT code, with a search for lower electronic states (96 atoms): 3,643 s on 16 vCPUs (Intel Xeon).", "r²SCAN+rVV10 single points in our DFT code, with a search for lower electronic states and Berry phases (96 atoms): 3,352 s on 8 vCPUs (Intel Xeon).", "r²SCAN single points in our DFT code, with a search for lower electronic states and Berry phases (96 atoms): 2,657 s on 8 vCPUs (Intel Xeon).", "PBEsol single points in our DFT code, with a search for lower electronic states and Berry phases (96 atoms): 616 s on 8 vCPUs (Intel Xeon).", "LDA single points in our DFT code, with a search for lower electronic states and Berry phases (96 atoms): 441 s on 8 vCPUs (Intel Xeon).", "r²SCAN+rVV10 single points in our DFT code, with a search for lower electronic states, 3 runs (96 atoms): 198 to 363 s each on 8 vCPUs (AMD EPYC 9755, Intel Xeon).", "HSE06 single points in our DFT code, with a search for lower electronic states (96 atoms): 65 s on one H100."]}